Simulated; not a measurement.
{"material": "amorphous B₀.₇Si₀.₃O₁.₆₅ on 4H-SiC", "family": "amorphous insulators on GaN and silicon carbide", "design": {"channel": "4H-SiC", "host": "B", "guest": "Si", "share": 0.3, "nitrogen": 0}, "what": "band alignment of amorphous B₀.₇Si₀.₃O₁.₆₅ on 4H-SiC(0001)", "method": "The line-up is the mean of 10 stacks in r²SCAN, and the insulator's edges are the median of 6 vibrating cells in dielectric-dependent PBE0. All were quenched with the learned potential PET-MAD. The channel's edges are HSE06's, with spin–orbit coupling. The code is our DFT code, but for the channel's lattice and spin–orbit shift and the permittivity, which are VASP's. The interfaces are abrupt, with no interlayer. A stack has a gap if r²SCAN gives it over 0.3 eV at its one k-point. The others are averaged in, and the barriers are unsound if they are the majority. The optical permittivity is from r²SCAN in VASP.", "check_against_measurements": {"summary": "Barriers for holes were compared with 18 photoemission values from three groups, mostly of simple oxides on GaN. A change of insulator within one group's values was 0.63 eV off, against 1.03 eV for predicting no change, but among the metal oxides alone it was hardly better than predicting no change. Barriers for electrons failed the same check (1.6 eV off, no better than no change), and oxynitrides, the interface's own dipole and the other properties are unchecked.", "properties": {"barrier for holes": {"bar": "missed, with an error in a change of 0.63 eV, where 0.5 was allowed and predicting no change gives 1.03", "least_change_taken_as_resolved": "0.65 eV"}}, "failed": {"barrier for electrons": "an error in a change of 1.63 eV, against a bar of 0.50 and 1.60 for predicting no change"}}, "known_limit": "Against 12 measured cases on GaN and SiC, ten of this method's conduction edges were within about 0.8 eV, as often high as low. MgO's was about 3 eV too low, and that of an oxide of Al and Ti 1.5 eV too high. So a change in the barrier for electrons between insulators was no better than predicting none.", "caveats": ["By our own rule, a cell is partly crystallised if its cations' strongest Bragg peak is over half a perfect crystal's. Glassy ones have 0.15 to 0.4 of it, and some lie between.", "The hybrid's gaps of these glasses can miss those of real films by about 2 eV either way. Silica's is 9.9 eV against a measured 8.9 (Afanas'ev and Stesmans, 2000), and MgO's barriers on GaN are 2.3 eV for holes and 0.1 for electrons, against a measured 1.2 and 2.8 (Supardan and colleagues, 2019)."], "percent_of_stacks_with_a_gap": 100.0, "channel_gap_ev": 3.137, "values": {"electron_barrier_ev": 3.644, "hole_barrier_ev": 3.426, "insulator_gap_ev": 10.208, "density_g_cm3": 1.842, "optical_permittivity": 2.038}, "standard_errors_of_sampling": {"electron_barrier_ev": 0.089, "hole_barrier_ev": 0.198, "insulator_gap_ev": 0.235, "density_g_cm3": 0.031, "optical_permittivity": 0.017}, "partly_crystallised_but_counted_with_the_rest": {"stacks": "0 of 10", "cells_of_the_glass": "0 of 6"}, "definitions": "The barrier for holes is the channel's valence edge less the insulator's, and that for electrons is the insulator's conduction edge less the channel's. By our own rule, the glass's valence edge passes over one filled level for every 20 anions, which in oxides usually puts it 0.2 to 0.7 eV under the highest, and with nitrogen can put it further. Its conduction edge passes over up to as many empty levels that are spread over fewer than ten atoms.", "run_times": ["r²SCAN and HSE06 on the channel's crystal in our DFT code (8 atoms): 8 s on 16 vCPUs (Intel Xeon).", "melt, quench and vibrations of the glass with PET-MAD, 6 runs (122 atoms): 3,796 to 4,009 s each on 4 vCPUs (AMD EPYC).", "r²SCAN relaxation of the glass in our DFT code, 6 runs (122 atoms): 417 to 1,192 s each on 16 vCPUs (AMD EPYC, Intel Xeon).", "levels of the glass in our DFT code, once with HSE06 and twice with dielectric-dependent PBE0, 6 runs (122 atoms): 204 to 392 s each on 16 vCPUs (AMD EPYC).", "melt and quench of the insulator on the channel with PET-MAD, 10 runs (294 atoms): 834 to 2,207 s each on 16 vCPUs (AMD EPYC, Intel Xeon).", "r²SCAN relaxation of the stack in our DFT code, 10 runs (390 atoms): 211 to 672 s each on 16 vCPUs (AMD EPYC, Intel Xeon)."]}